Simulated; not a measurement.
{"formula": "Cu2V7S12", "space_group": "P-1", "property": "electric field gradients and quadrupole couplings", "method": {"name": "r²SCAN", "program": "dft", "known_error": "In our tests on 74 crystals, none a known magnet or with a U, 83 quadrupole couplings lay typically 10% from the measured ones, but small ones can be far off, and in four salts with nearly degenerate d orbitals Fe's Mössbauer splittings were mostly 1.6 to 3 times too large."}, "notes": ["The gradients are for atoms at rest. Vzz is the tensor's principal value of largest size. A coupling is the size of eQVzz/h, for the isotope's tabulated quadrupole moment Q (Stone, IAEA, INDC(NDS)-0833, 2021). A site's number counts its element's sites in the structure's order.", "The gradients are those of the magnetic state, whose order, uneven filling of the orbitals or slight distortion can give a site a gradient or an asymmetry that the structure's symmetry forbids. Where it makes a site's atoms differ, the largest is given. An NQR line leaves out the hyperfine field of that order, which would split it.", "The remaining notes are on the crystal's structure and ground state.", "Without a U, r²SCAN can turn an insulating sulfide or selenide with moments into a metal, as r²SCAN did GaV₄S₈ in our tests, though most such metals had no gap in HSE06 either.", "r²SCAN can give a metal moments that are too large, or that the real one lacks, and can choose the wrong order.", "r²SCAN's large moments on V made several metals' volumes over 5% too large in our tests."], "caution": "Some of these results are doubtful; see the notes after them.", "structure": {"cell": {"a": 6.838, "b": 6.654, "c": 8.219, "alpha": 105, "beta": 88.14, "gamma": 105.5}, "sites": [["Cu", "2i", 0.3317, 0.3374, 0.3425], ["V", "1a", 0, 0, 0], ["V", "2i", 0.0671, 0.3592, 0.8339], ["V", "2i", 0.2735, 0.9794, 0.4956], ["V", "2i", 0.3982, 0.6886, 0.1775], ["S", "2i", 0.013, 0.0346, 0.3084], ["S", "2i", 0.1509, 0.604, 0.369], ["S", "2i", 0.1855, 0.7321, 0.9715], ["S", "2i", 0.3134, 0.296, 0.0171], ["S", "2i", 0.3474, 0.3684, 0.6451], ["S", "2i", 0.4831, 0.9334, 0.698]], "relaxed_in": "r²SCAN", "starting_structure": "a calculated one from the Alexandria database"}, "values": {"sites": {"Cu": {"Vzz_1e21_V_per_m2": 1.71, "asymmetry": 0.85, "Vzz_axis": "towards a neighbouring S", "isotope": "63Cu", "quadrupole_coupling_size_MHz": 9.12, "highest_NQR_line_MHz": 5.08}, "V1": {"Vzz_1e21_V_per_m2": 3.18, "asymmetry": 0.23, "isotope": "51V", "quadrupole_coupling_size_MHz": 4.0, "highest_NQR_line_MHz": 0.851}, "V2": {"Vzz_1e21_V_per_m2": -2.2, "asymmetry": 0.82, "isotope": "51V", "quadrupole_coupling_size_MHz": 2.77, "highest_NQR_line_MHz": 0.551}, "V3": {"Vzz_1e21_V_per_m2": 1.62, "asymmetry": 0.62, "isotope": "51V", "quadrupole_coupling_size_MHz": 2.03, "highest_NQR_line_MHz": 0.418}, "V4": {"Vzz_1e21_V_per_m2": 2.05, "asymmetry": 0.56, "isotope": "51V", "quadrupole_coupling_size_MHz": 2.58, "highest_NQR_line_MHz": 0.534}, "S1": {"Vzz_1e21_V_per_m2": -2.31, "asymmetry": 0.75, "isotope": "33S", "quadrupole_coupling_size_MHz": 3.88, "highest_NQR_line_MHz": 2.11}, "S2": {"Vzz_1e21_V_per_m2": 3.77, "asymmetry": 0.08, "isotope": "33S", "quadrupole_coupling_size_MHz": 6.33, "highest_NQR_line_MHz": 3.17}, "S3": {"Vzz_1e21_V_per_m2": 2.37, "asymmetry": 0.47, "isotope": "33S", "quadrupole_coupling_size_MHz": 3.97, "highest_NQR_line_MHz": 2.06}, "S4": {"Vzz_1e21_V_per_m2": -2.28, "asymmetry": 0.62, "isotope": "33S", "quadrupole_coupling_size_MHz": 3.83, "highest_NQR_line_MHz": 2.03}, "S5": {"Vzz_1e21_V_per_m2": -2.87, "asymmetry": 0.36, "isotope": "33S", "quadrupole_coupling_size_MHz": 4.81, "highest_NQR_line_MHz": 2.46}, "S6": {"Vzz_1e21_V_per_m2": 3.43, "asymmetry": 0.45, "isotope": "33S", "quadrupole_coupling_size_MHz": 5.75, "highest_NQR_line_MHz": 2.97}}}, "ground_state": {"method": "r²SCAN", "program": "dft", "energy_above_hull_meV_per_atom": 45, "magnetic_order": "ferromagnetic"}, "notes_on_the_results": {"notes": ["By Löwdin's projections, Cu's d orbitals hold 9.69 electrons, and dxy + dx²−y² − (dxz + dyz)/2 − dz² is +0.07, with z along the axis of Vzz. These counts move charge from anions to cations, so they compare only between sites with like neighbours, and to about 0.03 electron. A positive imbalance makes Vzz more positive, but uneven p orbitals, which aren't counted, often outweigh it.", "At V1, V2, V3, V4, S1, S2, S3, S4, S5 and S6, a coarser mesh of k-points may change the gradient by up to a quarter, or by 0.04 × 10²¹ V/m² where it is small.", "Where the asymmetry is near 1, Vzz's sign and axis say little."]}, "run_times": {"this_property": ["r²SCAN single point with electric field gradients, 2 runs (21 atoms, spin-polarised): 1.9 min (280 k-points) and 4.0 min (600 k-points) on 16 vCPUs (AMD EPYC).", "r²SCAN single point (21 atoms, 280 k-points, spin-polarised): 5.2 min on 16 vCPUs (Intel Xeon).", "Together these used 3.0 vCPU-hours."]}}